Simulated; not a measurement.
{"formula": "Ni4Si", "space_group": "I4/m", "property": "electric field gradients and quadrupole couplings", "method": {"name": "r²SCAN", "program": "our DFT code", "known_error": "In our tests on 74 crystals, 83 quadrupole couplings of various elements lay typically 10% from the measured ones, and within 25% four times in five, though small ones can be far off."}, "notes": ["The gradients are for atoms at rest. Vzz is the tensor's principal value of largest size. A coupling is the size of eQVzz/h, for the isotope's tabulated quadrupole moment Q (Stone, IAEA, INDC(NDS)-0833, 2021).", "The gradient at Ni is less sure than the known error says. In our repeats of gradients over 0.3 × 10²¹ V/m² that passed our other checks, our DFT code's and VASP's sizes differed by over a quarter at 17 of 48 sites of Ni and 12 of 44 of Ir, against 4% of all others."], "caution": "Some of these results are doubtful; see the notes after them.", "values": {"sites": {"Ni": {"Vzz_1e21_V_per_m2": 2.42, "asymmetry": 0.94, "Vzz_axis": "at right angles to c", "isotope": "61Ni", "quadrupole_coupling_size_MHz": 9.48, "highest_NQR_line_MHz": 5.39}, "Si": {"Vzz_1e21_V_per_m2": 0.4, "asymmetry": 0.0}}}, "structure": {"cell": {"a": 5.425, "c": 3.543}, "sites": [["Ni", "8h", 0.1994, 0.3971, 0], ["Si", "2a", 0, 0, 0]], "relaxed_in": "r²SCAN", "starting_structure": "a calculated one from the Alexandria database"}, "ground_state": {"method": "r²SCAN", "program": "our DFT code", "energy_above_hull_meV_per_atom": 57, "magnetic_order": "none"}, "notes_on_the_results": {"notes": ["By Löwdin's projections, Ni's d orbitals hold 8.90 electrons, and dxy + dx²−y² − (dxz + dyz)/2 − dz² is +0.04, with z along the axis of Vzz. These counts move charge from anions to cations, so they compare only between sites with like neighbours, and to about 0.03 electron. A positive imbalance makes Vzz more positive, but uneven p orbitals, which aren't counted, often outweigh it.", "At Si, a coarser mesh of k-points may change the gradient by up to a quarter, or by 0.04 × 10²¹ V/m² where it is small.", "Where the asymmetry is near 1, Vzz's sign and axis say little.", "The remaining notes are on the crystal's structure and ground state.", "The crystal's relaxation began in space group C2/m with 5 atoms in the primitive cell, and ended within 0.03 Å of the higher symmetry of space group I4/m."]}, "run_times": {"this_property": ["Our DFT code, r²SCAN single point with electric field gradients (5 atoms, 8,788 k-points): 17 s on 16 vCPUs (AMD EPYC).", "Our DFT code, r²SCAN single point with electric field gradients (5 atoms, 4,000 k-points): 34 s on 4 vCPUs (AMD EPYC).", "Our DFT code, r²SCAN single point (5 atoms, 2,048 k-points): 19 s on 4 vCPUs (AMD EPYC).", "Together these used 8.1 vCPU-minutes."]}}